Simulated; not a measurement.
{"formula": "FePO4", "space_group": "Pnma", "property": "Bader charges", "method": {"name": "r²SCAN+U (U = 2.5 eV on Fe), with Bader's analysis of the density", "program": "our DFT code", "known_error": "In our tests on over 100 crystals, our DFT code's and VASP's mean charges of an element differed by 0.01 e in the median, and by about 0.3 e at most, in perchlorates, where our DFT code's match a calculation with all the electrons."}, "notes": ["A Bader charge is not an oxidation state: in a salt it's usually smaller, and in an alloy it also counts how the atoms share the space.", "Our own script averages the atoms' charges, and gives any maximum of the density on a bond between two like atoms of a non-metal or metalloid to those atoms.", "The remaining notes are on the crystal's structure and ground state.", "In our tests on oxides, the gap in r²SCAN with a U missed measured ones by 0.5 eV on average, and was about as often too wide as too narrow.", "r²SCAN+U can choose the wrong magnetic order, or give one to a crystal that really has none."], "values": {"mean_charges_e": {"Fe": 2.03, "P": 3.88, "O": -1.48}, "mean_basin_volumes_Å3": {"Fe": 7.9, "P": 2.7, "O": 14.6}}, "structure": {"cell": {"a": 9.853, "b": 5.814, "c": 4.807}, "sites": [["Fe", "4c", 0.2258, 0.25, 0.0437], ["P", "4c", 0.4055, 0.25, 0.5964], ["O", "4c", 0.0561, 0.25, 0.8407], ["O", "4c", 0.3811, 0.25, 0.2858], ["O", "8d", 0.1692, 0.5452, 0.2436]], "relaxed_in": "r²SCAN+U (U = 2.5 eV on Fe)", "starting_structure": "a measured one from the Crystallography Open Database"}, "ground_state": {"method": "r²SCAN+U", "program": "our DFT code", "energy_above_hull_meV_per_atom": 0, "magnetic_order": "antiferromagnetic"}, "run_times": {"this_property": ["Our DFT code, r²SCAN+U single point with Bader charges (24 atoms, 144 k-points, spin-polarised): 51 s on 16 vCPUs (AMD EPYC)."]}}